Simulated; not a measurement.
{"formula": "MgRh3", "space_group": "Imm2", "property": "electric field gradients and quadrupole couplings", "method": {"name": "r²SCAN", "program": "dft", "known_error": "In our tests on 74 crystals, 83 quadrupole couplings of various elements lay typically 10% from the measured ones, and within 25% four times in five, though small ones can be far off."}, "notes": ["The gradients are for atoms at rest. Vzz is the tensor's principal value of largest size. A coupling is the size of eQVzz/h, for the isotope's tabulated quadrupole moment Q (Stone, IAEA, INDC(NDS)-0833, 2021). A site's number counts its element's sites in the structure's order."], "caution": "Some of these results are doubtful; see the notes after them.", "values": {"sites": {"Mg": {"Vzz_1e21_V_per_m2": 1.36, "asymmetry": 0.34, "Vzz_axis": "along a (towards a neighbouring Mg)", "isotope": "25Mg", "quadrupole_coupling_size_MHz": 6.53, "highest_NQR_line_MHz": 1.92}, "Rh1": {"Vzz_1e21_V_per_m2": -1.74, "asymmetry": 0.27}, "Rh2": {"Vzz_1e21_V_per_m2": -1.97, "asymmetry": 0.51}}}, "structure": {"cell": {"a": 2.752, "b": 8.706, "c": 4.716}, "sites": [["Mg", "2a", 0, 0, 0], ["Rh", "2b", 0, 0.5, 0.0129], ["Rh", "4d", 0, 0.246, 0.3291]], "relaxed_in": "r²SCAN", "starting_structure": "a calculated one from the Materials Project"}, "ground_state": {"method": "r²SCAN", "program": "dft", "energy_above_hull_meV_per_atom": 0, "magnetic_order": "none"}, "notes_on_the_results": {"notes": ["At Rh1 and Rh2, a coarser mesh of k-points may change the gradient by up to a quarter, or by 0.04 × 10²¹ V/m² where it is small.", "The remaining notes are on the crystal's structure and ground state.", "Learned potentials relaxed some other structures of this formula and put them higher, and DFT didn't calculate them, so one may still be lower."]}, "run_times": {"this_property": ["r²SCAN single point with electric field gradients, 2 runs (4 atoms): 19 s (7,680 k-points) and 37 s (18,432 k-points) on 16 vCPUs (AMD EPYC)."]}}